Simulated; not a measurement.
{"material": "amorphous SiO₂/largely crystalline HfO₂ with an oxide layer of 50% Sm and 50% V", "family": "dipole layers between amorphous silica and largely crystalline hafnia", "design": {"dopant": "Sm", "codopant": "V", "share": 50}, "added_cations_1e14_per_cm2": {"Sm": 3.63, "V": 3.63}, "method": "Learned potentials made this structure. NEP89 quenched the two films, and PET-MAD relaxed them, and then, with every mass set to 25 u, melted the middle of the stack at 5000 K, held it at 3200 K for 4.5 ps, cooled it to 1400 K in 9 ps and then to 100 K, and relaxed it. r²SCAN in our DFT code at 500 eV (PAW, Γ point, dipole correction) then relaxed it for up to 12 steps, towards 0.12 eV/Å. Atoms tagged 0 stayed where the potentials put them, and those tagged 2 moved as one body. The undoped stacks' and crystalline oxides' values were calculated beforehand in our DFT code, with the same PAW files. A threshold shift is the vacuum step of a blank, which is the same stack with a layer of HfO₂, less this stack's. The learned potential is poor for open 4f shells, so it melted Y in place of Sm, and only the DFT relaxation tells the two apart. There Sm is trivalent, with its 4f electrons held in the core, so their levels are left out of the gap.", "check_against_measurements": "This method missed its check: for six elements, differences between mean shifts were 0.32 V off, where 0.25 was allowed and predicting no change gives 0.44. That supports a large change's direction, and not its size. The other quantities are unchecked. No measured shift was compared for Sm. No measured shift was compared for V.", "limits": "There is no silicon channel, gate metal or fixed charge, and the layer was put at the interface by hand. The potentials have no explicit long-range electrostatics. PET-MAD's energies favour large dipoles more than r²SCAN's do, so it probably exaggerates differences between layers. The slab's free faces can set its gap. The melt's height is fixed by an assumed volume for each oxide, which the added thickness mostly repeats.", "note": "This is one small glass. Its step scatters from glass to glass by 0.6 to 1.2 V, depending on the layer, so only the mean of many is a prediction. A state's shares are as our DFT code divides it among the atoms, and another division would give other shares.", "caution": "Some of these results are doubtful; see the notes after them.", "zero_of_the_shifts": "The blank only adds HfO₂ to HfO₂, which should shift nothing, yet its vacuum step lies 0.26 ± 0.05 V from that of the stack with no layer, for an unknown cause. So the zero of these shifts is unsure by about that much, and those from the blank were mostly more negative than the measured ones. This layer's mean shift is negative from the blank and positive from the stack with no layer, so the calculation doesn't show which way it moves a threshold.", "threshold_shift_of_all_cells_V": {"mean": -0.241, "standard_error": 0.066, "cells": 127, "mean_from_the_stack_with_no_layer": 0.026}, "r2SCAN": {"vacuum_step_hafnia_less_silica_eV": -1.14, "slab_gap_eV": 2.082, "highest_filled_state_shares": {"O": 0.95, "Si": 0.0, "Hf": 0.05, "V": 0.0, "Sm": 0.0}, "lowest_empty_state_shares": {"O": 0.28, "Si": 0.0, "Hf": 0.03, "V": 0.67, "Sm": 0.01}, "threshold_shift_V": 0.224, "largest_force_left_eV_per_angstrom": 0.118, "dopants": {"Sm": {"effective_coordination_number": 4.76, "oxygen_bond_angstrom": 2.269, "share_of_its_oxygens_on_Si": 0.3, "share_of_its_oxygens_on_Hf": 0.55}, "V": {"effective_coordination_number": 3.98, "oxygen_bond_angstrom": 1.72, "share_of_its_oxygens_on_Si": 0.35, "share_of_its_oxygens_on_Hf": 0.41}}, "Si_O_Si_bridges": 42, "oxygens_on_one_Si": 12, "O_O_bonds": 0}, "structure_from_the_learned_potentials": {"cell_angstrom": [10.5, 10.5, 30.0], "elements": "O O O O O O O O O O Si O O Si O Si O Si Si Si O O Si O Si Si O O O O O O O O O Si Si Si Si O O O O Si Si Si Si O O O O O O Si O Si Si Si O Si Si O O O Si O O O O O O O O O Hf O O Hf O O O O Hf Hf O Hf Hf O O O O O O O Hf Hf Hf O O O Hf O O O O Hf O O O O O Hf Hf O O O O Hf O O O Hf Hf O O Hf Hf O O O Hf O Hf O O Hf Hf O Hf O Hf O O O V Sm O O O V O O V O O O O O O O O Sm O Sm V O O Sm", "tags": "111111010110011001101100110001111110100000001100101011010100010101000000212212122222111121121111122112211112221212222211212122112222211111212211111111111111111111111111", "positions_angstrom": [[2.488, 5.278, 12.117], [4.02, 9.548, 18.555], [9.531, 10.227, 10.995], [1.442, 0.544, 9.96], [9.364, 5.31, 11.552], [7.98, 4.222, 13.869], [4.453, 9.65, 6.874], [2.854, 0.276, 12.575], [8.537, 1.467, 6.426], [8.152, 7.224, 10.224], [3.644, 4.436, 11.319], [7.376, 3.233, 5.113], [0.946, 4.693, 7.115], [4.64, 3.22, 13.724], [5.654, 0.092, 10.641], [6.876, 3.673, 9.036], [5.668, 2.308, 6.638], [6.634, 0.733, 14.194], [1.848, 2.125, 10.375], [7.638, 4.477, 6.154], [7.475, 4.71, 10.071], [6.987, 2.124, 9.512], [7.037, 1.801, 5.898], [3.736, 7.984, 8.933], [2.036, 1.547, 13.104], [10.472, 10.344, 9.651], [4.227, 7.091, 6.527], [0.634, 2.072, 6.706], [2.06, 8.692, 7.008], [7.381, 8.942, 12.024], [3.244, 2.984, 10.705], [4.041, 5.562, 10.214], [7.832, 0.696, 13.054], [9.535, 9.249, 13.443], [1.136, 7.466, 12.876], [10.15, 5.696, 7.138], [8.474, 5.476, 12.954], [1.544, 3.213, 7.444], [5.978, 0.838, 9.285], [6.539, 0.26, 5.521], [0.088, 8.867, 8.84], [5.784, 6.479, 8.503], [7.687, 3.846, 7.652], [4.573, 2.698, 7.764], [7.072, 7.513, 11.384], [4.721, 6.876, 9.627], [0.469, 8.68, 7.258], [9.09, 5.178, 6.013], [4.862, 4.085, 12.352], [5.279, 3.87, 8.678], [5.544, 7.647, 10.819], [10.352, 9.984, 6.482], [3.148, 2.618, 13.713], [8.606, 9.977, 12.312], [9.738, 0.863, 8.613], [2.541, 6.626, 13.033], [5.798, 6.813, 6.896], [8.749, 5.72, 10.065], [4.536, 1.378, 8.72], [9.944, 0.983, 7.012], [3.575, 8.362, 7.344], [7.164, 6.353, 12.508], [6.461, 5.6, 6.067], [0.969, 1.28, 14.256], [6.073, 9.755, 6.737], [5.807, 2.125, 13.961], [9.519, 5.755, 8.632], [6.605, 8.215, 6.585], [3.15, 3.108, 7.103], [6.627, 10.364, 8.153], [1.504, 2.949, 9.032], [10.481, 7.232, 6.741], [4.662, 1.356, 23.07], [8.673, 7.948, 17.728], [1.16, 8.077, 24.46], [1.157, 9.331, 22.876], [6.658, 3.169, 16.607], [6.409, 5.492, 23.359], [1.461, 9.931, 18.868], [1.162, 6.605, 23.072], [6.408, 4.118, 24.829], [8.156, 9.333, 22.877], [9.909, 5.494, 23.359], [4.662, 2.825, 24.461], [4.379, 1.011, 17.04], [5.607, 2.141, 18.21], [7.009, 6.768, 17.763], [9.823, 5.076, 21.221], [8.159, 6.608, 23.069], [6.298, 5.508, 21.289], [6.491, 0.26, 21.274], [1.163, 4.08, 22.88], [2.7, 4.824, 16.916], [4.581, 1.318, 19.772], [4.696, 9.913, 20.608], [0.074, 8.678, 17.87], [1.47, 9.152, 20.794], [2.911, 1.678, 24.887], [2.909, 4.119, 24.838], [9.103, 9.963, 19.034], [7.847, 4.322, 20.679], [9.905, 1.679, 24.887], [2.912, 6.929, 24.887], [6.317, 3.14, 20.101], [7.595, 5.616, 16.251], [4.348, 3.318, 20.792], [5.848, 8.326, 20.326], [6.409, 9.369, 24.835], [8.16, 1.361, 23.061], [4.66, 6.608, 23.068], [10.145, 0.423, 21.278], [9.907, 0.243, 23.36], [2.316, 3.474, 18.399], [6.408, 6.926, 24.886], [9.91, 6.929, 24.885], [4.666, 9.332, 22.874], [4.657, 4.08, 22.878], [2.909, 0.243, 23.359], [2.408, 5.978, 14.549], [8.881, 2.574, 20.302], [1.159, 1.356, 23.076], [4.745, 6.699, 20.461], [4.661, 8.077, 24.459], [7.131, 0.872, 18.547], [2.91, 9.37, 24.828], [8.16, 2.827, 24.456], [8.295, 0.637, 20.395], [2.449, 2.739, 20.336], [8.16, 4.085, 22.874], [6.414, 1.676, 24.884], [8.159, 8.077, 24.46], [9.908, 4.12, 24.831], [6.412, 0.24, 23.359], [2.846, 0.092, 21.323], [4.281, 3.673, 18.732], [7.905, 9.958, 17.321], [10.236, 5.994, 19.34], [0.618, 4.186, 19.106], [1.16, 2.829, 24.464], [5.366, 6.219, 18.671], [2.91, 5.491, 23.364], [9.905, 9.37, 24.832], [8.252, 5.575, 19.078], [9.794, 10.202, 16.604], [7.824, 4.01, 15.71], [0.453, 2.846, 21.076], [4.441, 6.918, 16.058], [6.386, 8.605, 17.009], [1.822, 1.764, 17.545], [10.374, 7.832, 14.022], [3.748, 7.644, 12.926], [0.663, 6.797, 17.811], [3.605, 5.515, 15.683], [0.379, 8.096, 15.53], [7.256, 0.532, 15.667], [5.529, 10.016, 14.03], [3.148, 8.079, 20.669], [3.418, 5.175, 21.059], [1.177, 2.234, 11.851], [4.684, 4.33, 14.948], [9.344, 6.42, 13.975], [0.144, 1.56, 16.08], [2.517, 9.72, 16.418], [4.668, 9.13, 15.887], [2.914, 0.08, 17.784], [0.101, 7.856, 20.065], [9.288, 3.347, 16.175], [4.498, 9.572, 12.086]]}, "structure_after_r2SCAN": {"cell_angstrom": [10.5, 10.5, 30.0], "elements": "O O O O O O O O O O Si O O Si O Si O Si Si Si O O Si O Si Si O O O O O O O O O Si Si Si Si O O O O Si Si Si Si O O O O O O Si O Si Si Si O Si Si O O O Si O O O O O O O O O Hf O O Hf O O O O Hf Hf O Hf Hf O O O O O O O Hf Hf Hf O O O Hf O O O O Hf O O O O O Hf Hf O O O O Hf O O O Hf Hf O O Hf Hf O O O Hf O Hf O O Hf Hf O Hf O Hf O O O V Sm O O O V O O V O O O O O O O O Sm O Sm V O O Sm", "tags": "111111010110011001101100110001111110100000001100101011010100010101000000212212122222111121121111122112211112221212222211212122112222211111212211111111111111111111111111", "positions_angstrom": [[2.489, 5.11, 12.035], [4.454, 9.845, 18.487], [9.585, 10.28, 10.968], [1.486, 0.542, 9.944], [9.403, 5.391, 11.54], [8.107, 4.366, 13.877], [4.453, 9.65, 6.874], [2.714, 0.316, 12.693], [8.537, 1.467, 6.426], [8.166, 7.25, 10.178], [3.706, 4.386, 11.218], [7.376, 3.233, 5.113], [0.946, 4.693, 7.115], [4.825, 3.314, 13.602], [5.688, 0.106, 10.649], [6.876, 3.673, 9.036], [5.668, 2.308, 6.638], [6.738, 0.811, 14.136], [1.893, 2.122, 10.353], [7.638, 4.477, 6.154], [7.496, 4.707, 10.071], [6.986, 2.125, 9.5], [7.037, 1.801, 5.898], [3.736, 7.984, 8.933], [2.086, 1.72, 13.125], [10.507, 10.354, 9.629], [4.227, 7.091, 6.527], [0.634, 2.072, 6.706], [2.06, 8.692, 7.008], [7.494, 8.98, 12.018], [3.332, 2.916, 10.624], [4.028, 5.582, 10.168], [7.956, 0.764, 13.034], [9.71, 9.369, 13.393], [1.127, 7.351, 12.692], [10.15, 5.696, 7.138], [8.539, 5.621, 12.935], [1.544, 3.213, 7.444], [5.978, 0.838, 9.285], [6.539, 0.26, 5.521], [0.088, 8.867, 8.84], [5.784, 6.479, 8.503], [7.687, 3.846, 7.652], [4.573, 2.698, 7.764], [7.114, 7.582, 11.351], [4.737, 6.898, 9.632], [0.469, 8.68, 7.258], [9.09, 5.178, 6.013], [4.997, 4.086, 12.174], [5.279, 3.87, 8.678], [5.603, 7.691, 10.771], [10.352, 9.984, 6.482], [3.345, 2.684, 13.614], [8.699, 10.03, 12.294], [9.738, 0.863, 8.613], [2.536, 6.517, 12.854], [5.798, 6.813, 6.896], [8.749, 5.741, 10.056], [4.536, 1.378, 8.72], [9.944, 0.983, 7.012], [3.575, 8.362, 7.344], [7.193, 6.428, 12.487], [6.461, 5.6, 6.067], [1.044, 1.734, 14.326], [6.073, 9.755, 6.737], [5.987, 2.241, 13.919], [9.519, 5.755, 8.632], [6.605, 8.215, 6.585], [3.15, 3.108, 7.103], [6.627, 10.364, 8.153], [1.504, 2.949, 9.032], [10.481, 7.232, 6.741], [5.256, 1.55, 23.041], [9.152, 8.146, 17.681], [1.754, 8.271, 24.431], [1.752, 9.525, 22.848], [6.976, 3.304, 16.492], [7.003, 5.686, 23.33], [1.891, 10.179, 18.891], [1.756, 6.799, 23.043], [7.002, 4.312, 24.801], [8.75, 9.527, 22.848], [10.504, 5.688, 23.33], [5.256, 3.019, 24.432], [4.633, 1.43, 17.122], [6.096, 2.369, 18.188], [7.452, 6.981, 17.935], [10.393, 5.285, 21.178], [8.753, 6.802, 23.04], [6.878, 5.719, 21.257], [7.069, 0.441, 21.24], [1.757, 4.274, 22.851], [3.094, 4.952, 16.814], [5.18, 1.542, 19.808], [5.255, 10.131, 20.549], [0.53, 8.937, 17.811], [2.008, 9.367, 20.781], [3.506, 1.872, 24.858], [3.503, 4.313, 24.809], [9.583, 10.135, 18.986], [8.429, 4.522, 20.655], [10.499, 1.873, 24.858], [3.506, 7.123, 24.858], [6.886, 3.386, 20.034], [7.67, 5.892, 16.289], [4.948, 3.552, 20.777], [6.419, 8.536, 20.173], [7.003, 9.563, 24.806], [8.754, 1.555, 23.032], [5.254, 6.802, 23.039], [10.704, 0.604, 21.234], [10.501, 0.437, 23.331], [2.897, 3.673, 18.37], [7.002, 7.12, 24.857], [10.504, 7.123, 24.856], [5.26, 9.526, 22.846], [5.251, 4.274, 22.85], [3.503, 0.437, 23.33], [2.521, 5.974, 14.419], [9.419, 2.771, 20.195], [1.753, 1.55, 23.048], [5.269, 6.933, 20.495], [5.255, 8.271, 24.43], [7.651, 1.096, 18.476], [3.504, 9.564, 24.799], [8.754, 3.021, 24.427], [8.843, 0.834, 20.342], [3.07, 2.958, 20.302], [8.754, 4.279, 22.845], [7.008, 1.87, 24.855], [8.753, 8.271, 24.432], [10.502, 4.314, 24.802], [7.006, 0.434, 23.33], [3.411, 0.296, 21.289], [4.844, 3.924, 18.719], [8.297, 10.09, 17.291], [10.792, 6.227, 19.287], [1.244, 4.465, 19.062], [1.754, 3.023, 24.435], [5.75, 6.401, 18.692], [3.505, 5.685, 23.335], [10.499, 9.564, 24.803], [8.801, 5.773, 19.062], [10.132, 10.405, 16.514], [8.047, 4.334, 15.698], [1.031, 3.009, 21.044], [4.599, 7.121, 15.82], [6.782, 8.725, 17.142], [2.136, 1.99, 17.662], [10.521, 7.916, 13.912], [3.724, 7.518, 12.601], [1.168, 7.079, 17.749], [3.83, 5.677, 15.493], [0.677, 8.172, 15.351], [7.288, 0.491, 15.64], [5.597, 10.144, 13.935], [3.71, 8.312, 20.635], [3.969, 5.4, 21.086], [1.242, 2.32, 11.82], [4.906, 4.51, 14.736], [9.372, 6.591, 13.962], [0.358, 1.964, 16.252], [2.8, 10.01, 16.446], [5.047, 9.341, 16.006], [3.251, 0.368, 17.794], [0.648, 8.063, 20.046], [9.555, 3.852, 16.219], [4.386, 9.604, 12.069]]}, "notes_on_the_results": {"known_limit": "Where our DFT code holds a lanthanide's 4f shell in the core, it uses pslibrary's PAW files with an added f projector. That projector was set by agreement with VASP, so a repeat in VASP isn't wholly independent. "}, "run_times": ["melt and quench of 2 cells with the learned potential PET-MAD, 64 runs (168 atoms): 2,203 to 5,305 s each on 4 vCPUs (AMD EPYC, Intel Xeon).", "r²SCAN relaxation in our DFT code, 128 runs (168 atoms): 153 to 782 s each on 16 vCPUs (AMD EPYC, Intel Xeon).", "HSE06 single point in our DFT code, 4 runs (168 atoms): 536 to 917 s each on 16 vCPUs (AMD EPYC)."]}